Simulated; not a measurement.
{"formula": "Ba2LaInS5", "space_group": "Cmc2_1", "property": "infrared spectrum", "method": {"name": "r²SCAN+rVV10, from the harmonic vibrations at Γ and the Born charges, with the response to a field in r²SCAN", "program": "dft", "known_error": "In our tests of r²SCAN on 200 measured infrared and Raman lines of 41 crystals, half of the frequencies were within 1.6% and nine in ten within 7%, soft ones worst, but no intensity was compared with a measurement."}, "notes": ["By symmetry, the optical modes are 9A2, seen in Raman spectra alone; and 17A1 + 8B1 + 17B2, seen in both Raman and infrared spectra.", "Only a few kinds of bond are examined in naming a mode's motion, so it may also stretch others.", "The lines are at their harmonic, transverse frequencies. Stability away from Γ wasn't calculated. Intensities are areas, averaged over directions and for a mole of the formula as it's written. A relative one has the largest as 100, and is null where symmetry forbids the line. Brackets give the direction of the field that is absorbed. Only the main shares of the kinetic energy are given.", "The remaining notes are on the crystal's structure and ground state.", "The gap in r²SCAN+rVV10 is typically 20 to 30% too narrow, by our tests."], "values": {"infrared_active_lines": 42, "strongest_line_cm-1": 186, "its_intensity_km_per_mol": 728, "total_intensity_km_per_mol": 3619, "highest_polar_longitudinal_frequency_cm-1": 351, "lines": [{"frequency_cm-1": 39, "symmetry": "A1 (∥ c)", "relative_intensity": 0, "raman_active": true, "kinetic_energy": "In 45%, Ba 25%, S 16%"}, {"frequency_cm-1": 46, "symmetry": "A1 (∥ c)", "relative_intensity": 0, "raman_active": true, "kinetic_energy": "In 41%, La 22%, Ba 19%"}, {"frequency_cm-1": 51, "symmetry": "B2 (∥ b)", "relative_intensity": 0, "raman_active": true, "kinetic_energy": "Ba 52%, La 31%"}, {"frequency_cm-1": 55, "symmetry": "A2", "relative_intensity": null, "raman_active": true, "kinetic_energy": "La 44%, In 33%, S 20%"}, {"frequency_cm-1": 60, "symmetry": "B2 (∥ b)", "relative_intensity": 6, "raman_active": true, "kinetic_energy": "In 61%"}, {"frequency_cm-1": 61, "symmetry": "A2", "relative_intensity": null, "raman_active": true, "kinetic_energy": "Ba 81%"}, {"frequency_cm-1": 62, "symmetry": "A1 (∥ c)", "relative_intensity": 0, "raman_active": true, "kinetic_energy": "Ba 74%"}, {"frequency_cm-1": 70, "symmetry": "A2", "relative_intensity": null, "raman_active": true, "kinetic_energy": "Ba 85%"}, {"frequency_cm-1": 70, "symmetry": "B1 (∥ a)", "relative_intensity": 0, "raman_active": true, "kinetic_energy": "Ba 47%, In 27%"}, {"frequency_cm-1": 71, "symmetry": "B2 (∥ b)", "relative_intensity": 1, "raman_active": true, "kinetic_energy": "In 52%, S 29%"}, {"frequency_cm-1": 77, "symmetry": "B1 (∥ a)", "relative_intensity": 0, "raman_active": true, "kinetic_energy": "La 38%, In 37%"}, {"frequency_cm-1": 81, "symmetry": "B1 (∥ a)", "relative_intensity": 0, "raman_active": true, "kinetic_energy": "Ba 85%"}, {"frequency_cm-1": 81, "symmetry": "A2", "relative_intensity": null, "raman_active": true, "kinetic_energy": "In 41%, La 35%"}, {"frequency_cm-1": 82, "symmetry": "B2 (∥ b)", "relative_intensity": 3, "raman_active": true, "kinetic_energy": "Ba 68%, In 16%"}, {"frequency_cm-1": 85, "symmetry": "A1 (∥ c)", "relative_intensity": 6, "raman_active": true, "kinetic_energy": "Ba 38%, In 23%, S 20%"}, {"frequency_cm-1": 93, "symmetry": "A1 (∥ c)", "relative_intensity": 0, "raman_active": true, "kinetic_energy": "Ba 56%, S 17%, La 17%"}, {"frequency_cm-1": 95, "symmetry": "B2 (∥ b)", "relative_intensity": 2, "raman_active": true, "kinetic_energy": "Ba 77%"}, {"frequency_cm-1": 98, "symmetry": "B2 (∥ b)", "relative_intensity": 4, "raman_active": true, "kinetic_energy": "Ba 56%, La 32%"}, {"frequency_cm-1": 107, "symmetry": "A1 (∥ c)", "relative_intensity": 4, "raman_active": true, "kinetic_energy": "Ba 60%, La 23%, S 15%"}, {"frequency_cm-1": 121, "symmetry": "A1 (∥ c)", "relative_intensity": 0, "raman_active": true, "kinetic_energy": "Ba 62%, S 17%, La 16%"}, {"frequency_cm-1": 128, "symmetry": "B2 (∥ b)", "relative_intensity": 0, "raman_active": true, "kinetic_energy": "Ba 57%, La 24%"}, {"frequency_cm-1": 158, "symmetry": "B1 (∥ a)", "relative_intensity": 19, "raman_active": true, "kinetic_energy": "S 97%"}, {"frequency_cm-1": 160, "symmetry": "A2", "relative_intensity": null, "raman_active": true, "kinetic_energy": "S 92%"}, {"frequency_cm-1": 162, "symmetry": "A1 (∥ c)", "relative_intensity": 0, "raman_active": true, "kinetic_energy": "S 85%"}, {"frequency_cm-1": 164, "symmetry": "B2 (∥ b)", "relative_intensity": 61, "raman_active": true, "kinetic_energy": "S 83%"}, {"frequency_cm-1": 174, "symmetry": "B1 (∥ a)", "relative_intensity": 17, "raman_active": true, "kinetic_energy": "S 87%"}, {"frequency_cm-1": 174, "symmetry": "A2", "relative_intensity": null, "raman_active": true, "kinetic_energy": "S 91%"}, {"frequency_cm-1": 177, "symmetry": "A1 (∥ c)", "relative_intensity": 0, "raman_active": true, "kinetic_energy": "S 71%, La 25%"}, {"frequency_cm-1": 180, "symmetry": "B2 (∥ b)", "relative_intensity": 44, "raman_active": true, "kinetic_energy": "S 83%"}, {"frequency_cm-1": 181, "symmetry": "A1 (∥ c)", "relative_intensity": 26, "raman_active": true, "kinetic_energy": "S 87%"}, {"frequency_cm-1": 186, "symmetry": "B1 (∥ a)", "relative_intensity": 100, "raman_active": true, "kinetic_energy": "S 83%"}, {"frequency_cm-1": 188, "symmetry": "B2 (∥ b)", "relative_intensity": 25, "raman_active": true, "kinetic_energy": "S 90%"}, {"frequency_cm-1": 189, "symmetry": "A2", "relative_intensity": null, "raman_active": true, "kinetic_energy": "S 87%"}, {"frequency_cm-1": 197, "symmetry": "A1 (∥ c)", "relative_intensity": 49, "raman_active": true, "kinetic_energy": "S 79%, La 19%"}, {"frequency_cm-1": 202, "symmetry": "B2 (∥ b)", "relative_intensity": 15, "raman_active": true, "kinetic_energy": "S 93%"}, {"frequency_cm-1": 210, "symmetry": "A2", "relative_intensity": null, "raman_active": true, "kinetic_energy": "S 94%"}, {"frequency_cm-1": 212, "symmetry": "B1 (∥ a)", "relative_intensity": 24, "raman_active": true, "kinetic_energy": "S 97%"}, {"frequency_cm-1": 217, "symmetry": "B2 (∥ b)", "relative_intensity": 2, "raman_active": true, "kinetic_energy": "S 91%"}, {"frequency_cm-1": 223, "symmetry": "A1 (∥ c)", "relative_intensity": 17, "raman_active": true, "kinetic_energy": "S 89%"}, {"frequency_cm-1": 242, "symmetry": "A1 (∥ c)", "relative_intensity": 0, "raman_active": true, "kinetic_energy": "S 92%"}, {"frequency_cm-1": 248, "symmetry": "B2 (∥ b)", "relative_intensity": 0, "raman_active": true, "kinetic_energy": "S 88%"}, {"frequency_cm-1": 249, "symmetry": "A1 (∥ c)", "relative_intensity": 0, "raman_active": true, "kinetic_energy": "S 96%"}, {"frequency_cm-1": 259, "symmetry": "A1 (∥ c)", "relative_intensity": 14, "raman_active": true, "kinetic_energy": "S 86%"}, {"frequency_cm-1": 261, "symmetry": "B2 (∥ b)", "relative_intensity": 6, "raman_active": true, "kinetic_energy": "S 93%"}, {"frequency_cm-1": 270, "symmetry": "A1 (∥ c)", "relative_intensity": 2, "raman_active": true, "kinetic_energy": "S 97%"}, {"frequency_cm-1": 270, "symmetry": "B2 (∥ b)", "relative_intensity": 0, "raman_active": true, "kinetic_energy": "S 92%"}, {"frequency_cm-1": 277, "symmetry": "B2 (∥ b)", "relative_intensity": 0, "raman_active": true, "kinetic_energy": "S 87%"}, {"frequency_cm-1": 283, "symmetry": "B1 (∥ a)", "relative_intensity": 27, "raman_active": true, "kinetic_energy": "S 85%, In 15%", "motion": "stretches In–S"}, {"frequency_cm-1": 284, "symmetry": "A2", "relative_intensity": null, "raman_active": true, "kinetic_energy": "S 85%", "motion": "stretches In–S"}, {"frequency_cm-1": 334, "symmetry": "A1 (∥ c)", "relative_intensity": 16, "raman_active": true, "kinetic_energy": "S 81%, In 19%", "motion": "stretches In–S"}, {"frequency_cm-1": 350, "symmetry": "B2 (∥ b)", "relative_intensity": 2, "raman_active": true, "kinetic_energy": "S 78%, In 22%", "motion": "stretches In–S"}]}, "structure": {"cell": {"a": 4.232, "b": 18.173, "c": 12.894}, "sites": [["Ba", "4a", 0, 0.1118, 0], ["Ba", "4a", 0, 0.1312, 0.3706], ["La", "4a", 0, 0.2122, 0.6669], ["In", "4a", 0, 0.4569, 0.2416], ["S", "4a", 0, 0.0461, 0.6359], ["S", "4a", 0, 0.2882, 0.0197], ["S", "4a", 0, 0.3214, 0.3154], ["S", "4a", 0, 0.365, 0.6831], ["S", "4a", 0, 0.493, 0.9148]], "relaxed_in": "r²SCAN+rVV10", "starting_structure": "a calculated one from the Alexandria database"}, "ground_state": {"method": "r²SCAN+rVV10", "program": "dft", "energy_above_hull_meV_per_atom": 24, "magnetic_order": "none"}, "notes_on_the_results": {"notes": ["The Born charges, as means over directions and each element's atoms, are 2.67 for Ba, 3.80 for La, 2.97 for In and −2.42 for S. A line's dipole needn't follow from the mean Born charges, since their principal values run from 2.96 to 4.47 for La and from −3.34 to −1.56 for S."]}, "run_times": {"this_property": ["r²SCAN+rVV10 finite-difference Γ-point phonons with their ground state (18 atoms, 40 k-points): 3.9 min on 16 vCPUs (AMD EPYC).", "r²SCAN DFPT permittivity and Born charges with their ground state (18 atoms, 40 k-points, further k-points of its own for the field's response): 45 s on 16 vCPUs (AMD EPYC).", "Together these used 74 vCPU-minutes."]}}